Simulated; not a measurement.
{"step": "CC(O)CHCO* → CHC(C)O* + CO*", "face": "Mo(111)", "about": "Part of a network of reactions for the thermal atomic layer deposition of Mo on itself. The slab was cut from the crystal at rev-vdW-DF2's lattice (a = 3.149 Å), and is 9.7 Å thick, with its lowest 50% of atoms held. In rev-vdW-DF2 its surface energy is 8% above that of the lowest face that was tried, (110). In rev-vdW-DF2's tests of this slab with Cl, CO and an adatom, a finer k-mesh than the energies' moved an energy of adsorption by up to 0.03 eV (1.5%), a wider cell (where the site was the same) by 0.010 eV (0.6%), and more held layers by 0.06 eV (3.7%), where the percentages are of those energies' mean size.", "method": "Plane-wave PAW DFT in our DFT code. rev-vdW-DF2 made the structures and vibrations, from starts that learned potentials proposed, and r²SCAN+rVV10, optB88-vdW and RPBE are single points on those structures. optB88-vdW is close kin to rev-vdW-DF2, so their agreement shows little, and RPBE has no dispersion, so it binds large fragments too weakly. A star marks what is adsorbed. Each fragment is alone in its cell on a clean face, where a film that grows is crowded and rough. Energies are electronic, with no zero-point energy unless they say so. The slab is Mo84, with its lowest 42 atoms held, in a cell of 1.20 nm² by 25 Å, with a dipole correction. Its k-mesh is 2×2 shifted for structures and 3×3 shifted for energies, which are extrapolated from a Gaussian smearing of 0.2 eV. Each energy had a search for lower electronic states. rev-vdW-DF2's also tested for a magnet, and the other methods have spin only where it found one. Wavenumbers are with the slab held still, so by the reduced mass the stretch of a bond to one of its atoms is too low, by up to about half where that atom is much the lighter. Reactants and products are each at their lowest found, and apart, from runs that aren't among those timed here. Atoms count as bonded within 1.22 times the sum of their covalent radii plus 0.1 Å, and hollows of different stacking aren't told apart.", "search": "The learned potential PET-MAD began 18 scans and 40 guesses with the bonds half made, and refined the lowest, which it also tried at 24 other places. Another learned potential climbed from 32 copies of the lowest tops. DFT tried 3 of the lowest paths, and a lower one may exist. Moves between sites and conformers are taken to be faster than the step. One calculator jumped between all these structures, which is the likely cause of any warning on its trajectory's energy.", "known_errors": ["Against 15 barriers of small molecules on Ru, Rh, Ir and NiAl, derived from measurements (three are those of functionals that match molecular beams, one of them RPBE), the mean absolute error was 0.41 eV (46% of the mean size) in rev-vdW-DF2, 0.50 (55%) in r²SCAN+rVV10, 0.35 (39%) in optB88-vdW and 0.16 (18%) in RPBE. On average rev-vdW-DF2 put the 7 from the gas 0.56 eV (77%) too low, the 5 splittings on the surface 0.29 eV (31%) too low and the 3 recombinations 0.28 eV (22%) too high. In rev-vdW-DF2, 29 differences between them of over 0.2 eV (0.87 on average) were 58% off, and 86% had the right sign. So rev-vdW-DF2 missed our pass mark (0.2 eV and 25%, with differences under 50% off and 85% right in sign). RPBE met it. Trends between faces are barely tested. No measured case had a halogen, a precursor or a large ligand, or was on Mo or a silicide.", "A random 162 steps were searched again on PET-MAD alone, about three times as hard and from another seed. In rev-vdW-DF2 its top was over 0.1 eV lower (about 14% of a typical barrier) in 24, and that much higher in 11. Only 10 of the lower ones were converged saddles that lead to the products, and those were at most 0.5 eV lower.", "As a test of the program alone, VASP made r²SCAN+rVV10 single points on the same structures for 1099 steps of smaller fragments without spin. Its barriers differed from our DFT code's by a mean 0.004 eV (0.6% of their mean size), and by at most 0.03."], "outcome": "The top is a saddle that was converged on DFT's forces, with a negative curvature along its mode. DFT relaxations from its two sides gave the structures before and after it. Those could stop at 0.05 eV/Å, so either may be a shelf and no true minimum.", "top_above_the_reactants_eV": {"rev-vdW-DF2": 0.75, "r²SCAN+rVV10": 0.75, "optB88-vdW": 0.83, "RPBE": 0.8, "range": "0.08 eV, 10% of their mean size (0.08 eV without RPBE)"}, "reaction_energy_eV": {"rev-vdW-DF2": -0.12, "r²SCAN+rVV10": -0.16, "optB88-vdW": -0.04, "RPBE": -0.1, "range": "0.12 eV, 114% of their mean size (0.12 eV without RPBE)", "signs": "agree"}, "rates": {"about": "By transition-state theory, at kT/h over the highest in free energy of the top and the two sides, with no tunnelling, diffusion or count of equivalent paths. Where two fragments meet, a constant is per site, and is to be multiplied by both coverages. The adsorbate's atoms vibrate harmonically on a rigid slab, with imaginary modes and those under 50 cm⁻¹ raised to that, which understates the entropy of what is loosely bound.", "°C": [200, 300, 400], "forward": {"rev-vdW-DF2_zero_point_change_to_the_top_eV": -0.07, "rev-vdW-DF2_prefactor_over_the_top_at_300_°C_per_s": "7.9e+12", "log10_rate_constant_per_s": {"rev-vdW-DF2": [5.5, 6.8, 7.8], "r²SCAN+rVV10": [5.5, 6.8, 7.8], "optB88-vdW": [4.7, 6.2, 7.2], "RPBE": [5.0, 6.4, 7.4], "range": [0.8, 0.6, 0.6], "range_without_RPBE": [0.8, 0.6, 0.6]}}, "backward": {"rev-vdW-DF2_zero_point_change_to_the_top_eV": 0.01, "rev-vdW-DF2_prefactor_over_the_top_at_300_°C_per_s": "3.0e+12", "log10_rate_constant_per_s": {"rev-vdW-DF2": [3.0, 4.6, 5.8], "r²SCAN+rVV10": [2.6, 4.3, 5.6], "optB88-vdW": [3.1, 4.8, 5.9], "RPBE": [2.7, 4.4, 5.6], "range": [0.5, 0.5, 0.3], "range_without_RPBE": [0.5, 0.5, 0.3]}}}, "in_rev-vdW-DF2": {"apart": {"CC(O)CHCO*": "C to 4 Mo; C to 2 Mo (×2); O to 2 Mo; C to 1 Mo; O to 1 Mo", "CHC(C)O*": "C to 4 Mo; C to 2 Mo; C to 3 Mo; O to 2 Mo", "CO*": "C to 4 Mo; O to 1 Mo"}, "along_the_path": {"before": {"eV_against_the_top_on_the_structures_mesh": -0.62, "parting_C4–C6_Å": 1.45, "bonded": "C to 4 Mo; C to 2 Mo (×3); O to 2 Mo; O to 1 Mo"}, "top": {"eV_against_the_top_on_the_structures_mesh": 0.0, "parting_C4–C6_Å": 1.81, "bonded": "C to 4 Mo; C to 3 Mo (×3); O to 2 Mo; O to 1 Mo"}, "after": {"eV_against_the_top_on_the_structures_mesh": -0.77, "parting_C4–C6_Å": 2.81, "bonded": "C to 4 Mo (×2); C to 2 Mo; O to 2 Mo; C to 3 Mo; O to 1 Mo"}}, "at_the_top": {"bonds_to_the_slab_Å": {"C1–Mo(s)": [2.11, 2.2, 2.25, 2.27], "C2–Mo(s)": [2.39, 2.56, 2.69], "O3–Mo(s)": [2.18, 2.32], "C4–Mo(s)": [2.28, 2.42, 2.48], "C6–Mo(s)": [2.02, 2.3, 2.6], "O7–Mo(s)": [2.12]}, "own_bonds_Å": {"C1–C2": 1.42, "C2–O3": 1.39, "C2–C4": 1.5, "C4–H5": 1.1, "C4–C6": 1.81, "C6–O7": 1.28}, "bader_charge_e": -2.82, "bader_charges_e": {"C1": -0.93, "C2": 0.4, "O3": -1.07, "C4": -0.46, "H5": 0.08, "C6": 0.3, "O7": -1.14}, "work_function_eV": {"clean": 4.27, "with_it": 4.4}, "d_band_centre_of_the_bonded_atoms_when_clean_eV": -0.16, "largest_move_of_a_slab_atom_Å": 0.28, "wavenumbers_cm-1": "292i 171 248 258 289 302 334 385 404 408 464 521 576 586 758 852 1006 1095 1262 1305 3004", "structure_Å": "C1 0.00 0.00 0.47; C2 -0.77 -1.07 1.01; O3 -2.11 -0.93 1.32; C4 -0.18 -2.41 1.30; H5 -0.44 -2.85 2.27; C6 1.47 -3.13 1.13; O7 1.59 -4.23 1.78; Mo(s) -0.59 -0.74 -1.52; Mo(s) 1.17 1.33 -0.67; Mo(s) -1.44 1.71 0.02; Mo(s) 1.78 -1.36 0.21; Mo(s) -2.22 -2.69 0.03; Mo(s) -3.21 -0.25 -0.62; Mo(s) 0.19 -3.28 -0.78; Mo(s) 1.18 -5.52 0.16"}}, "run_times": ["a search for a fragment's poses with the learned potential PET-MAD (91 atoms): 707 s on 16 vCPUs (Intel Xeon).", "a search for a step's saddles with the learned potential PET-MAD (91 atoms): 470 s on 16 vCPUs (AMD EPYC).", "rev-vdW-DF2 search for a saddle and its ends in our DFT code, with the learned potential PET-MAD choosing the steps, 2 runs (91 atoms): 1,252 to 2,192 s each on 16 vCPUs (Intel Xeon).", "rev-vdW-DF2 relaxation of a slab in our DFT code (84 atoms): 71 s on 16 vCPUs (Intel Xeon).", "rev-vdW-DF2 single point on a slab in our DFT code, with a search for lower electronic states, 3 runs (84 to 91 atoms): 55 to 929 s each on 16 vCPUs (AMD EPYC, Intel Xeon).", "r²SCAN+rVV10 single point on a slab in our DFT code, with a search for lower electronic states, 2 runs (84 to 91 atoms): 183 to 347 s each on 16 vCPUs (AMD EPYC, Intel Xeon).", "optB88-vdW single point on a slab in our DFT code, with a search for lower electronic states, 2 runs (84 to 91 atoms): 81 to 109 s each on 16 vCPUs (Intel Xeon).", "RPBE single point on a slab in our DFT code, with a search for lower electronic states, 2 runs (84 to 91 atoms): 108 to 168 s each on 16 vCPUs (Intel Xeon).", "searches for saddles and their ends with a learned potential, and not DFT (91 atoms): 46 s on one shared H100.", "rev-vdW-DF2 force constants of an adsorbate by finite differences in our DFT code, 2 runs (91 atoms): 437 to 2,278 s each on 16 vCPUs (AMD EPYC, Intel Xeon)."]}